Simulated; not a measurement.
{"material": "amorphous SiO₂/largely crystalline HfO₂ with an oxide layer of B", "family": "dipole layers between amorphous silica and largely crystalline hafnia", "design": {"dopant": "B", "codopant": null, "share": 50}, "added_cations_1e14_per_cm2": {"B": 7.26}, "method": "Learned potentials made this structure. NEP89 quenched the two films, and PET-MAD relaxed them, and then, with every mass set to 25 u, melted the middle of the stack at 5000 K, held it at 3200 K for 4.5 ps, cooled it to 1400 K in 9 ps and then to 100 K, and relaxed it. r²SCAN at 500 eV (PAW, Γ point, dipole correction) then relaxed it for up to 12 steps, towards 0.12 eV/Å. Atoms tagged 0 stayed where the potentials put them, and those tagged 2 moved as one body. A threshold shift is the vacuum step of a blank, which is the same stack with a layer of HfO₂, less this stack's.", "check_against_measurements": "This method missed its check: for six elements, differences between mean shifts were 0.32 V off, where 0.25 was allowed and predicting no change gives 0.44. That supports a large change's direction, and not its size. The other quantities are unchecked. No measured shift was compared for B.", "limits": "There is no silicon channel, gate metal or fixed charge, and the layer was put at the interface by hand. The potentials have no explicit long-range electrostatics. PET-MAD's energies favour large dipoles more than r²SCAN's do, so it probably exaggerates differences between layers. The slab's free faces can set its gap.", "note": "This is one small glass. Its step scatters by about 0.8 V from glass to glass, so only the mean of many is a prediction. A state's shares are as the DFT code divides it among the atoms, and another division would give other shares.", "caution": "Some of these results are doubtful; see the notes after them.", "zero_of_the_shifts": "The blank only adds HfO₂ to HfO₂, which should shift nothing, yet its vacuum step lies 0.26 ± 0.05 V from that of the stack with no layer, for an unknown cause. So the zero of these shifts is unsure by about that much, and those from the blank were mostly more negative than the measured ones. This layer's mean shift is negative from the blank and positive from the stack with no layer, so the calculation doesn't show which way it moves a threshold.", "threshold_shift_of_all_cells_V": {"mean": -0.07, "standard_error": 0.08, "cells": 127, "mean_from_the_stack_with_no_layer": 0.189}, "r2SCAN": {"vacuum_step_hafnia_less_silica_eV": -0.675, "slab_gap_eV": 4.194, "highest_filled_state_shares": {"O": 0.96, "Si": 0.0, "Hf": 0.04, "B": 0.0}, "lowest_empty_state_shares": {"O": 0.38, "Si": 0.0, "Hf": 0.61, "B": 0.01}, "threshold_shift_V": -1.02, "largest_force_left_eV_per_angstrom": 0.106, "dopants": {"B": {"effective_coordination_number": 2.99, "oxygen_bond_angstrom": 1.374, "share_of_its_oxygens_on_Si": 0.0, "share_of_its_oxygens_on_Hf": 0.74}}, "Si_O_Si_bridges": 47, "oxygens_on_one_Si": 2, "O_O_bonds": 0}, "structure_from_the_learned_potentials": {"cell_angstrom": [10.5, 10.5, 29.0], "elements": "O O O O O Si Si O O O O O O O Si O O Si O O O Si Si Si Si O O Si O O O Si O Si O O O O O O O Si O O O Si O Si O O Si Si O O Si O Si O O Si Si O O O Si O Si O O Si O Si O O O O Hf Hf O Hf Hf O O O O O O O O Hf O O Hf Hf O Hf O Hf Hf O O O Hf O Hf Hf O Hf O Hf O O O O Hf O Hf Hf O Hf O Hf O Hf O O O O O O O O O O O O O O O Hf Hf Hf O O B O B O O B O O O O B O O B O B O O B B", "tags": "00010000110000011110000101110100111110010010011010111110110100111001111021121221221111122221212221111121122211212212122211121112221211222121211211111111111111111111", "positions_angstrom": [[8.595, 2.858, 5.392], [7.49, 2.323, 7.702], [4.572, 2.184, 7.986], [4.519, 6.454, 12.129], [8.938, 7.068, 8.643], [7.246, 3.088, 6.293], [4.482, 1.883, 6.397], [7.182, 4.684, 6.575], [7.916, 3.044, 11.996], [4.932, 0.133, 9.507], [0.291, 10.341, 8.056], [3.583, 8.041, 5.94], [9.866, 8.601, 6.35], [5.073, 6.066, 6.504], [10.054, 2.414, 5.994], [10.054, 4.575, 11.742], [2.006, 5.495, 12.205], [4.758, 1.74, 9.497], [3.619, 2.026, 10.679], [5.875, 2.416, 5.713], [7.478, 7.368, 6.542], [3.532, 6.531, 6.544], [8.811, 2.454, 8.624], [4.549, 8.044, 11.908], [6.568, 6.095, 7.078], [8.784, 3.724, 9.578], [2.518, 10.07, 10.616], [4.784, 2.676, 11.649], [2.935, 6.519, 8.064], [3.474, 4.988, 10.094], [10.207, 0.818, 5.656], [3.209, 9.513, 6.527], [8.45, 8.813, 17.504], [10.132, 8.727, 11.827], [0.788, 9.573, 12.56], [2.8, 0.67, 13.163], [9.013, 1.146, 9.543], [2.65, 5.409, 5.73], [6.499, 6.269, 8.699], [5.841, 2.663, 10.331], [4.184, 0.282, 6.152], [2.167, 3.931, 6.271], [0.992, 5.685, 9.788], [8.343, 9.506, 8.169], [10.048, 2.59, 7.604], [7.682, 6.788, 9.701], [5.612, 1.864, 12.787], [9.527, 10.202, 9.066], [7.869, 5.674, 10.876], [0.786, 3.398, 5.568], [3.522, 5.255, 11.699], [2.329, 9.936, 12.235], [9.947, 9.338, 10.343], [4.351, 8.258, 10.308], [0.627, 5.731, 11.38], [2.064, 4.099, 7.906], [3.704, 9.568, 9.612], [3.294, 8.697, 12.688], [1.741, 9.798, 5.932], [8.602, 4.22, 11.097], [8.673, 8.107, 7.374], [3.147, 9.31, 8.13], [0.026, 7.175, 11.741], [5.907, 8.761, 12.464], [7.318, 9.172, 11.753], [3.262, 2.797, 5.866], [2.335, 5.307, 8.976], [7.338, 8.212, 10.432], [7.358, 0.306, 11.641], [7.242, 1.656, 12.577], [3.667, 2.54, 15.594], [0.245, 10.005, 6.466], [3.951, 2.673, 23.542], [5.079, 2.933, 19.873], [2.272, 4.283, 18.187], [1.509, 2.672, 23.602], [6.587, 9.624, 17.959], [2.658, 4.422, 23.176], [9.159, 7.921, 21.588], [1.191, 6.086, 18.421], [0.07, 6.171, 22.078], [9.199, 9.677, 23.538], [7.671, 6.83, 14.089], [5.125, 6.075, 19.836], [9.521, 3.188, 15.985], [2.523, 7.49, 17.886], [2.786, 0.986, 18.998], [9.199, 2.676, 23.54], [6.757, 2.674, 23.595], [2.657, 0.921, 23.176], [6.438, 0.924, 21.777], [10.129, 4.639, 17.777], [7.904, 4.423, 23.169], [3.788, 4.481, 19.504], [1.509, 9.67, 23.601], [0.072, 2.673, 22.072], [9.161, 0.93, 21.584], [9.066, 8.081, 19.473], [0.824, 0.964, 19.371], [7.252, 6.201, 16.285], [10.273, 0.25, 15.315], [10.498, 9.645, 19.884], [2.658, 7.92, 23.178], [1.076, 4.431, 15.925], [8.766, 1.42, 15.762], [5.32, 6.174, 22.068], [6.434, 4.424, 21.778], [7.905, 7.923, 23.17], [7.064, 8.848, 15.232], [6.576, 2.363, 18.663], [3.911, 0.924, 21.59], [3.502, 5.783, 15.06], [6.758, 6.174, 23.593], [3.951, 9.676, 23.547], [6.37, 5.944, 18.025], [3.909, 7.928, 21.591], [3.815, 7.68, 19.337], [7.908, 0.924, 23.167], [1.186, 0.923, 21.786], [0.073, 9.671, 22.071], [7.844, 1.415, 14.051], [8.952, 4.31, 19.454], [0.122, 2.743, 19.904], [5.32, 2.673, 22.069], [7.311, 4.102, 18.054], [5.046, 9.972, 15.421], [5.496, 7.893, 17.958], [1.184, 4.424, 21.79], [1.511, 6.171, 23.608], [3.954, 6.174, 23.544], [4.126, 9.624, 19.716], [6.759, 9.674, 23.596], [0.234, 0.918, 17.479], [2.564, 6.104, 19.953], [9.156, 4.43, 21.585], [3.907, 4.428, 21.588], [9.199, 6.173, 23.549], [7.393, 9.32, 19.654], [1.186, 7.918, 21.789], [3.069, 4.277, 16.25], [5.32, 9.674, 22.072], [3.519, 0.704, 14.994], [7.443, 1.0, 17.254], [6.436, 7.925, 21.779], [10.409, 4.07, 16.53], [7.986, 2.581, 19.887], [5.661, 8.794, 15.098], [2.032, 0.115, 16.082], [7.941, 6.293, 19.258], [8.042, 7.905, 14.876], [4.688, 4.758, 17.603], [5.156, 0.691, 18.384], [9.293, 7.939, 15.448], [10.268, 7.513, 17.664], [9.382, 8.078, 16.798], [8.691, 8.852, 12.589], [4.934, 7.668, 14.873], [4.714, 6.299, 14.809], [5.782, 5.44, 14.606], [0.72, 0.391, 16.283], [10.35, 6.21, 19.94], [4.208, 3.969, 12.384], [6.939, 6.078, 14.972], [3.977, 0.333, 19.075]]}, "structure_after_r2SCAN": {"cell_angstrom": [10.5, 10.5, 29.0], "elements": "O O O O O Si Si O O O O O O O Si O O Si O O O Si Si Si Si O O Si O O O Si O Si O O O O O O O Si O O O Si O Si O O Si Si O O Si O Si O O Si Si O O O Si O Si O O Si O Si O O O O Hf Hf O Hf Hf O O O O O O O O Hf O O Hf Hf O Hf O Hf Hf O O O Hf O Hf Hf O Hf O Hf O O O O Hf O Hf Hf O Hf O Hf O Hf O O O O O O O O O O O O O O O Hf Hf Hf O O B O B O O B O O O O B O O B O B O O B B", "tags": "00010000110000011110000101110100111110010010011010111110110100111001111021121221221111122221212221111121122211212212122211121112221211222121211211111111111111111111", "positions_angstrom": [[8.595, 2.858, 5.392], [7.49, 2.323, 7.702], [4.572, 2.184, 7.986], [4.578, 6.39, 12.073], [8.938, 7.068, 8.643], [7.246, 3.088, 6.293], [4.482, 1.883, 6.397], [7.182, 4.684, 6.575], [7.963, 3.015, 11.992], [4.98, 0.106, 9.47], [0.291, 10.341, 8.056], [3.583, 8.041, 5.94], [9.866, 8.601, 6.35], [5.073, 6.066, 6.504], [10.054, 2.414, 5.994], [10.08, 4.572, 11.743], [2.045, 5.47, 12.195], [4.792, 1.713, 9.485], [3.666, 1.97, 10.679], [5.875, 2.416, 5.713], [7.478, 7.368, 6.542], [3.532, 6.531, 6.544], [8.811, 2.454, 8.624], [4.589, 7.982, 11.88], [6.568, 6.095, 7.078], [8.807, 3.723, 9.578], [2.576, 10.026, 10.609], [4.833, 2.62, 11.644], [2.935, 6.519, 8.064], [3.478, 4.949, 10.073], [10.207, 0.818, 5.656], [3.209, 9.513, 6.527], [8.623, 8.469, 17.417], [10.168, 8.722, 11.818], [0.831, 9.573, 12.532], [2.933, 0.577, 13.145], [9.012, 1.145, 9.539], [2.65, 5.409, 5.73], [6.499, 6.269, 8.699], [5.879, 2.633, 10.317], [4.184, 0.282, 6.152], [2.167, 3.931, 6.271], [1.003, 5.693, 9.793], [8.343, 9.506, 8.169], [10.048, 2.59, 7.604], [7.691, 6.768, 9.699], [5.683, 1.831, 12.78], [9.527, 10.202, 9.066], [7.887, 5.653, 10.868], [0.786, 3.398, 5.568], [3.553, 5.204, 11.677], [2.386, 9.874, 12.222], [9.954, 9.334, 10.339], [4.405, 8.227, 10.282], [0.659, 5.724, 11.389], [2.064, 4.099, 7.906], [3.753, 9.54, 9.597], [3.31, 8.593, 12.657], [1.741, 9.798, 5.932], [8.631, 4.208, 11.101], [8.673, 8.107, 7.374], [3.147, 9.31, 8.13], [0.079, 7.176, 11.736], [5.937, 8.713, 12.456], [7.35, 9.138, 11.753], [3.262, 2.797, 5.866], [2.335, 5.307, 8.976], [7.357, 8.188, 10.43], [7.389, 0.265, 11.621], [7.31, 1.613, 12.569], [3.939, 2.214, 15.604], [0.245, 10.005, 6.466], [4.176, 2.361, 23.444], [5.309, 2.635, 19.774], [2.518, 4.029, 18.085], [1.735, 2.361, 23.504], [6.797, 9.324, 17.901], [2.884, 4.11, 23.078], [9.384, 7.61, 21.49], [1.437, 5.825, 18.344], [0.296, 5.859, 21.98], [9.425, 9.365, 23.44], [7.867, 6.587, 13.956], [5.374, 5.762, 19.729], [9.765, 2.876, 15.936], [2.743, 7.274, 17.84], [2.982, 0.588, 18.923], [9.424, 2.364, 23.442], [6.983, 2.362, 23.497], [2.883, 0.61, 23.078], [6.664, 0.612, 21.679], [10.398, 4.361, 17.675], [8.13, 4.112, 23.071], [4.031, 4.189, 19.416], [1.735, 9.358, 23.503], [0.298, 2.362, 21.974], [9.387, 0.618, 21.486], [9.279, 7.768, 19.384], [1.015, 0.628, 19.281], [7.419, 5.865, 16.127], [10.401, -0.074, 15.227], [10.714, 9.317, 19.788], [2.884, 7.609, 23.08], [1.341, 4.068, 15.814], [8.946, 1.156, 15.687], [5.546, 5.862, 21.97], [6.66, 4.112, 21.68], [8.131, 7.611, 23.072], [7.249, 8.564, 15.156], [6.797, 2.091, 18.551], [4.136, 0.612, 21.492], [3.718, 5.502, 14.997], [6.984, 5.863, 23.495], [4.177, 9.364, 23.449], [6.618, 5.638, 17.917], [4.135, 7.616, 21.493], [4.075, 7.392, 19.252], [8.133, 0.612, 23.069], [1.412, 0.611, 21.688], [0.299, 9.36, 21.973], [7.952, 1.31, 14.01], [9.199, 3.998, 19.348], [0.349, 2.425, 19.795], [5.546, 2.362, 21.971], [7.576, 3.806, 17.94], [5.23, 9.694, 15.335], [5.733, 7.578, 17.858], [1.41, 4.113, 21.692], [1.737, 5.86, 23.51], [4.18, 5.862, 23.446], [4.467, 9.324, 19.649], [6.985, 9.363, 23.498], [0.418, 0.58, 17.389], [2.813, 5.818, 19.861], [9.381, 4.118, 21.487], [4.133, 4.116, 21.49], [9.425, 5.861, 23.451], [7.615, 9.019, 19.583], [1.412, 7.606, 21.691], [3.324, 3.972, 16.173], [5.546, 9.363, 21.974], [3.696, 0.417, 14.957], [7.664, 0.693, 17.178], [6.662, 7.613, 21.681], [10.676, 3.762, 16.447], [8.21, 2.284, 19.776], [5.847, 8.516, 15.018], [2.18, -0.221, 15.958], [8.173, 5.979, 19.167], [8.233, 7.633, 14.782], [4.946, 4.433, 17.511], [5.358, 0.422, 18.273], [9.481, 7.638, 15.354], [10.485, 7.221, 17.557], [9.578, 7.77, 16.705], [8.727, 8.814, 12.585], [5.113, 7.4, 14.78], [4.914, 6.029, 14.689], [5.973, 5.187, 14.396], [0.868, 0.056, 16.183], [10.59, 5.908, 19.844], [4.232, 3.913, 12.354], [7.13, 5.802, 14.808], [4.22, 0.022, 18.994]]}, "notes_on_the_results": {"known_limit": "The melt's height was fixed by an assumed volume for each oxide, mostly near its crystal's, so the added thickness largely repeats that input, and says little about which volumes suit a glass. Also, the blank's own HfO₂ opens about two Si–O–Si bridges a cell, and leaves about four more oxygens on one Si, so a gain in bridges against the blank needn't mean that a layer makes any. "}, "run_times": ["melt and quench of 2 cells with the learned potential PET-MAD, 64 runs (164 atoms): 2,351 to 4,803 s each on 4 vCPUs (AMD EPYC, Intel Xeon).", "r²SCAN relaxation, 128 runs (164 atoms): 96 to 655 s each on 16 vCPUs (AMD EPYC, Intel Xeon).", "HSE06 single point, 4 runs (164 atoms): 414 to 902 s each on 16 vCPUs (AMD EPYC, Intel Xeon)."]}